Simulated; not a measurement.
{"formula": "RbNaS", "space_group": "P4/nmm", "property": "band gap", "method": {"name": "HSE06, without phonons or spin–orbit coupling, but for the values that name the coupling", "program": "dft", "known_error": "In our tests on 150 semiconductors to which it gave 1 to 4 eV, HSE06 missed the measured gap by 0.3 eV on average, and was up to about 1 eV too narrow in ionic ones."}, "caution": "The crystal's structure or ground state is in some doubt; see the notes after the results.", "values": {"band_gap_eV": 3.47, "gap_type": "indirect", "valence_top_at": "Z", "conduction_bottom_at": "Γ", "least_direct_gap_eV": 3.54, "least_direct_gap_at": "Γ", "band_gap_with_spin_orbit_eV": 3.44}, "structure": {"origin_choice": 2, "cell": {"a": 4.664, "c": 7.508}, "sites": [["Rb", "2c", 0.25, 0.25, 0.3509], ["Na", "2a", 0.75, 0.25, 0], ["S", "2c", 0.25, 0.25, 0.7943]], "relaxed_in": "r²SCAN+rVV10", "starting_structure": "a measured one from the Crystallography Open Database"}, "ground_state": {"method": "r²SCAN+rVV10", "program": "dft", "energy_above_hull_meV_per_atom": 0, "band_gap_eV": 2.97, "magnetic_order": "none"}, "notes_on_the_results": {"notes": ["The gap with spin–orbit coupling is HSE06's, less the 0.03 eV that the coupling takes from the gap in r²SCAN on this structure.", "The remaining notes are on the crystal's structure and ground state.", "Learned potentials relaxed some other structures of this formula and put them higher, and DFT didn't calculate them, so one may still be lower."]}, "run_times": {"this_property": ["HSE06 single point with band energies (6 atoms, 75 k-points, bands at 5 k-points): 11 s on 16 vCPUs (AMD EPYC).", "r²SCAN single point, 2 runs (6 atoms): 6 s (75 k-points) and 9 s (256 k-points) on 4 vCPUs (AMD EPYC).", "r²SCAN single point with band energies, 3 runs (6 atoms, 75 k-points): from 4 s (bands at 5 k-points) to 10 s (bands at 63 k-points) on 4 vCPUs (AMD EPYC), summing to 22 s.", "r²SCAN+SOC single point with band energies (6 atoms, 75 k-points, with a search for the band edges over many further k-points): 6 s on 16 vCPUs (AMD EPYC).", "Together these used 7.0 vCPU-minutes.", "Of these, the runs added for a study of the band edges with spin–orbit coupling (methods run: r²SCAN, r²SCAN+SOC) used 4.1 vCPU-minutes.", "A calculation may also rest on runs that weren't added for it."]}}